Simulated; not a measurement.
{"formula": "Na3VO4·3H2O", "space_group": "R3", "property": "point defect", "of": {"defect": "interstitial V"}, "method": {"name": "r²SCAN supercell at one k-point, searched from several starting structures in PBEsol, corrected for its size, and set against HSE06's band edges", "program": "VASP 6.6.1, with our DFT code for the band edges and the permittivity, and pydefect 0.10.1 for the correction"}, "notes": ["Charges from +3 to −1 were calculated, in a supercell of 102 atoms whose images lie 10.1 Å apart. There, at one mean-value k-point, away from Γ, VASP relaxed 14 defect structures with PBEsol, and then, with r²SCAN, the best at each charge that the defect held. A relaxation stops, often at its first step in the second functional, once it is predicted to gain under 4 meV more in the first or 8 meV in the second, and that gain is counted. One that runs out of steps may have up to 50 meV left. The size correction (after Kumagai and Oba) uses a static permittivity of 6.6 to 6.9 by axis.", "Only its likeliest places were calculated, so a lower one may have been missed. Only the nearest neighbours are listed, so longer bonds may be left out.", "The remaining notes are on the crystal's structure and ground state.", "In a chromate or an alkali metal's vanadate, the gap in r²SCAN can be too wide, as four were by 15 to 23% in our tests."], "caution": "Some of these results are doubtful; see the notes after them.", "structure": {"cell": {"a": 8.438, "c": 7.711}, "sites": [["Na", "9b", 0.0188, 0.2317, 0], ["V", "3a", 0, 0, 0.5888], ["O", "3a", 0, 0, 0.8089], ["O", "9b", 0.0831, 0.2171, 0.5048], ["O", "9b", 0.1243, 0.6891, 0.8624], ["H", "9b", 0.0145, 0.6748, 0.1863], ["H", "9b", 0.0371, 0.8336, 0.3049]], "relaxed_in": "r²SCAN", "starting_structure": "a calculated one from the Materials Project"}, "values": {"stable_charges": null, "transition_levels": null, "formation_energy_with_fermi_level_at_valence_band_top_eV": null, "formation_energy_with_fermi_level_in_mid_gap_eV": null}, "ground_state": {"method": "r²SCAN", "program": "our DFT code", "energy_above_hull_meV_per_atom": 0, "magnetic_order": "none"}, "notes_on_the_results": {"notes": ["The band edges are HSE06's, by our DFT code, 5.7 eV apart. Aligned by the mean electrostatic potential, HSE06's valence-band top lies 0.72 eV below r²SCAN's, and its conduction-band bottom 0.59 eV above r²SCAN's, whose gap is 4.40 eV with the supercell's settings. Unless it is said below, a deep level stays put while those edges move, so its depth changes by that edge's shift.", "The defect's levels aren't settled, since at a charge of +3, +2, +1 and 0 a run didn't finish or didn't settle.", "The study goes on without counting those runs of the defect, so none of the numbers below is settled. That leaves no calculated state at a charge of +3, +1 and 0, though one there may be stable. It may lie far lower, so any formation energy below may be far too high, and any charge beyond those that were calculated is a guess. As the Fermi level rises through the gap, the defect's charge goes from +2 to +1, then 0. (+2/+1) isn't settled: at a charge of +1, a state that holds its electron may be missing. (+1/0) isn't settled: at a charge of +1, a state that holds its electron may be missing. It isn't known whether the defect can turn negative.", "At a charge of +2, with one unpaired electron and 93% of the atoms' spin on two V, it has 4 O at 1.84 to 1.92 Å, and 2 Na atoms have moved 0.8 to 1.0 Å away from it.", "Formation energy, not settled: 6.09 eV with the Fermi level in mid-gap (0.38 eV at the valence-band top and 11.29 eV or less at the conduction-band bottom), under the conditions of growth that favour the defect most, with a chemical potential, counted from the element at 0 K, of −4.87 eV for V, in equilibrium with H₂ gas at 1000 K and 1 bar, solid Na₄V₂O₇ from the Materials Project and solid NaVO₃ from the Materials Project. Under the conditions that favour it least, it costs 2.88 eV more.", "At a charge of +3, +2, +1, 0 and −1 at least one starting structure didn't settle, or rearranged the whole cell, and is left out. Where V has a partly filled d or f shell, its levels are less sure, since r²SCAN misplaces such a shell.", "These further numbers aren't settled. A state at a charge of +1 isn't counted, since the run of another spin didn't settle. If it is counted, then by r²SCAN's own states, at +2 and +1, (+2/+1) lies 2.00 eV below the conduction-band bottom."], "on_the_method": {"known_error": "This sort of defect wasn't checked systematically, but donors' levels deeper than 0.1 eV were 0.4 eV from measured ones on average, and anion vacancies' 0.6 eV; formation energies were 0.5 eV off for Schottky and Frenkel pairs, nearly all in halides, and a like calculation of neutral oxygen vacancies was 0.8 eV off."}}, "run_times": {"this_property": ["Our DFT code, r²SCAN single point (17 atoms, 4×4×4 k-mesh): 8 s on 4 vCPUs (Intel Xeon).", "Our DFT code, HSE06 single point with band energies (17 atoms, 54 k-points, bands at 3 k-points): 36 s on 16 vCPUs (Intel Xeon).", "Our DFT code, r²SCAN single point with band energies (17 atoms, 128 k-points, bands at 4 k-points): 10 s on 4 vCPUs (Intel Xeon).", "Our DFT code, r²SCAN DFPT Γ-point phonons, permittivity and Born charges with their ground state (17 atoms, 4×4×4 k-mesh, further k-points of its own for the field's response): 22 s on 16 vCPUs (AMD EPYC).", "pydefect, finite-size charge corrections, 16 runs: 1 to 4 s each on 4 vCPUs, summing to 37 s.", "Its runs, timed or not, include those on the perfect crystal, and any on an element, but not those behind its hull of competing phases."]}}